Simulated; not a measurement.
{"material": "Yb on F-terminated diamond(001)", "family": "contacts to diamond", "design": {"semiconductor": "diamond", "face": "(001)", "contact": "Yb", "termination": "F"}, "name": "Yb on F-terminated diamond(001)", "semiconductor": "diamond", "semiconductor_face": "(001)", "contact": "Yb", "contact_structure": "fcc", "contact_space_group": "Fm-3m", "spin": "none, so any magnetic order is left out", "terminating_element": "F", "segregated_element": null, "method": "Periodic cells of alternating semiconductor and contact, each with two interfaces and its own orientation of the contact, which takes the strain. The learned potential PET-MAD chose each cell's endings and arrangement. Our DFT code then relaxed all but the semiconductor's middle in r²SCAN (PAW, 480 eV). A barrier joins r²SCAN's Fermi level to the bulk's HSE06 band edges through the electrostatic potential in that middle, with spin–orbit coupling in the valence edge. It and the interface energy are means of the cell's two interfaces. The interface energy is against the bulk semiconductor and the strained contact, whose strain energy is r²SCAN's, at the chemical potentials given, which are in the middle of any range that is left free, and against the pure element for any added atoms. What any stress in that crystal adds to their difference is taken out. The comparison with measurements doesn't test that strain energy. The interface energy with no reservoir has each cell at the potentials that favour it least, of those that the two crystals allow. A relaxation has settled once its forces are under 0.12 eV/Å and the next step promises under 0.03 eV, or once they are under 0.35 eV/Å and two steps have gained under 0.03 eV.", "check_against_measurements": {"summary": "This method failed its comparison with measurements on such contacts. Against published hole barriers of 38 contacts on bare or terminated diamond, it was 0.62 eV off (root mean square), and 0.31 eV too high on average. The difference between two contacts or terminations was 0.66 eV off, which ties with the 0.67 eV of predicting none. Compounds and interface energies are unchecked. That comparison came before terminated faces were made to keep their order, and a rerun of most of those cases was no better. The calculated gap is 5.30 eV, against a measured 5.47 (as quoted by Baumann and Nemanich, Journal of Applied Physics 83, 2072, 1998). So these values are this method's, and aren't known to be a real contact's.", "properties": {}}, "notes": ["the interface energy includes the added atoms' binding, against their own gas or crystal, so it can be negative", "every interface is clean and at 0 K; the search lets the outer 3 to 4 Å of each crystal mix, which for a reactive metal can take up most or all of the contact, as that may be only 11 Å thick", "the search is short and can miss the lowest arrangement, and the barriers have no image lowering or band bending", "the k-mesh is shifted to leave out the zone's centre, so states at a band's very edge aren't sampled; a negative barrier means that the Fermi level lies in the band, and its size is rough", "VASP supplied the band edges' small steps from the k-mesh to the true extrema, and the spin–orbit shift", "each face has one terminating atom for each of its outer atoms, and the search favoured arrangements that keep that layer on it under the contact"], "caution": "Some of these results are doubtful; see the notes after them.", "electron_barrier_eV": 0.32, "hole_barrier_eV": 4.97, "hse06_band_gap_eV": 5.3, "interface_energy_J_per_m2": -3.57, "interface_energy_with_no_reservoir_J_per_m2": -3.57, "values_are": "means over the cells", "cells_without_a_result": 0, "barrier_standard_error_eV": 0.16, "barrier_standard_error_is": "from the 0.23 eV by which such a contact's cells usually scatter", "chemical_potentials_against_the_elements_eV": {"C": 0.0, "Yb": 0.0}, "cells": [{"contact_face": "(110)", "contact_strains_percent": [2.7, -3.2], "area_angstrom2": 38.0, "formula": "C120F12Yb14", "electron_barrier_eV": 0.3, "hole_barrier_eV": 5.0, "interface_energy_J_per_m2": -3.56, "k_mesh": [6, 4, 1], "largest_force_eV_per_angstrom": 0.326, "relaxation_settled": true, "thickest_mixed_layer_angstrom": 0.0, "contact_atoms": 14, "contact_atoms_over_3.6_angstrom_from_the_semiconductors": 14, "structure_from_the_learned_potential": {"lattice_angstrom": [[5.035, 0.0, 0.0], [0.0, 7.553, 0.0], [1.245, -1.313, 37.244]], "species": ["Yb", "Yb", "Yb", "Yb", "F", "F", "F", "F", "F", "F", "C", "C", "C", "C", "C", "C", "C", "C", "C", "C", "C", "C", "C", "C", "C", "C", "C", "C", "C", "C", "C", "C", "C", "C", "C", "C", "C", "C", "C", "C", "C", "C", "C", "C", "C", "C", "C", "C", "C", "C", "C", "C", "C", "C", "C", "C", "C", "C", "C", "C", "C", "C", "C", "C", "C", "C", "C", "C", "C", "C", "C", "C", "C", "C", "C", "C", "C", "C", "C", "C", "C", "C", "C", "C", "C", "C", "C", "C", "C", "C", "C", "C", "C", "C", "C", "C", "C", "C", "C", "C", "C", "C", "C", "C", "C", "C", "C", "C", "C", "C", "C", "C", "C", "C", "C", "C", "C", "C", "C", "C", "C", "C", "C", "C", "C", "C", "C", "C", "C", "C", "F", "F", "F", "F", "F", "F", "Yb", "Yb", "Yb", "Yb", "Yb", "Yb", "Yb", "Yb", "Yb", "Yb"], "cartesian_positions_angstrom": [[5.036, 0.678, -14.525], [-0.001, 4.413, -14.518], [2.513, 6.331, -12.338], [2.518, 2.55, -12.106], [1.252, 1.264, -10.12], [3.786, 1.254, -10.12], [3.781, 3.788, -10.121], [1.255, 3.779, -10.122], [3.79, 6.293, -10.111], [1.247, 6.283, -10.111], [1.714, 1.254, -8.794], [3.326, 1.253, -8.796], [1.712, 3.772, -8.795], [3.324, 3.772, -8.794], [3.324, 6.289, -8.794], [1.713, 6.287, -8.794], [1.327, 2.513, -8.026], [3.702, 2.512, -8.023], [1.332, -0.008, -8.025], [3.71, -0.007, -8.026], [3.702, 5.032, -8.023], [1.33, 5.03, -8.023], [5.039, -0.006, -7.203], [5.034, 2.513, -7.205], [5.034, 5.029, -7.206], [2.514, 2.514, -7.033], [2.522, -0.001, -7.034], [2.515, 5.033, -7.032], [-0.001, 3.771, -6.279], [0.003, 6.288, -6.28], [5.036, 1.253, -6.279], [2.517, 6.295, -6.176], [2.518, 1.257, -6.177], [2.517, 3.772, -6.178], [3.791, 6.293, -5.343], [1.246, 3.776, -5.342], [3.788, 3.776, -5.34], [1.245, 6.29, -5.337], [1.247, 1.254, -5.343], [3.791, 1.255, -5.341], [3.789, 5.035, -4.451], [1.246, 5.032, -4.449], [1.245, -0.001, -4.451], [1.248, 2.513, -4.455], [3.79, -0.003, -4.45], [3.789, 2.514, -4.454], [2.518, 0.0, -3.561], [2.518, 2.518, -3.561], [2.518, 5.036, -3.561], [0.0, 0.0, -3.561], [0.0, 2.518, -3.561], [0.0, 5.036, -3.561], [2.518, 1.259, -2.67], [2.518, 3.777, -2.67], [2.518, 6.294, -2.67], [0.0, 1.259, -2.67], [0.0, 3.777, -2.67], [5.036, 6.294, -2.67], [3.777, 6.294, -1.78], [3.777, 1.259, -1.78], [3.777, 3.777, -1.78], [1.259, 6.294, -1.78], [1.259, 1.259, -1.78], [1.259, 3.777, -1.78], [3.777, 7.553, -0.89], [3.777, 2.518, -0.89], [3.777, 5.036, -0.89], [1.259, 7.553, -0.89], [1.259, 2.518, -0.89], [1.259, 5.036, -0.89], [0.0, 5.036, 0.0], [0.0, 0.0, 0.0], [0.0, 2.518, 0.0], [2.518, 5.036, 0.0], [2.518, 0.0, 0.0], [2.518, 2.518, 0.0], [0.0, 6.294, 0.89], [0.0, 1.259, 0.89], [0.0, 3.777, 0.89], [2.518, 6.294, 0.89], [2.518, 1.259, 0.89], [2.518, 3.777, 0.89], [1.259, 3.777, 1.78], [1.259, 6.294, 1.78], [1.259, 1.259, 1.78], [3.777, 3.777, 1.78], [3.777, 6.294, 1.78], [3.777, 1.259, 1.78], [1.259, 5.036, 2.67], [1.259, 7.553, 2.67], [1.259, 2.518, 2.67], [3.777, 5.036, 2.67], [3.777, 7.553, 2.67], [3.777, 2.518, 2.67], [2.518, 2.518, 3.561], [2.518, 5.036, 3.561], [2.518, 0.0, 3.561], [5.036, 2.518, 3.561], [5.036, 5.036, 3.561], [5.036, 0.0, 3.561], [0.011, 3.779, 4.443], [0.004, 6.293, 4.449], [2.505, 1.259, 4.449], [2.506, 3.776, 4.445], [2.506, 6.294, 4.443], [0.01, 1.259, 4.446], [3.769, 6.292, 5.289], [3.78, 1.258, 5.288], [3.778, 3.777, 5.285], [1.256, 1.262, 5.385], [1.255, 3.778, 5.383], [1.259, 6.288, 5.383], [3.776, -0.0, 6.141], [3.774, 5.036, 6.143], [3.781, 2.52, 6.14], [1.26, 5.03, 6.312], [1.26, 2.52, 6.309], [1.256, 7.551, 6.305], [2.585, 7.552, 7.129], [2.589, 2.515, 7.128], [4.968, 2.517, 7.133], [2.586, 5.031, 7.138], [4.964, 7.551, 7.127], [4.963, 5.035, 7.133], [2.969, 1.258, 7.897], [4.581, 1.255, 7.897], [2.969, 3.772, 7.907], [4.582, 3.774, 7.907], [2.968, 6.294, 7.904], [4.58, 6.295, 7.904], [0.014, 1.262, 9.211], [2.52, 1.263, 9.216], [0.01, 3.778, 9.228], [0.009, 6.299, 9.226], [2.518, 3.769, 9.233], [2.51, 6.302, 9.228], [3.772, 5.043, 11.224], [3.777, 1.268, 11.444], [1.25, 6.899, 13.648], [1.265, 3.163, 13.66], [3.772, 1.245, 15.913], [3.772, 5.022, 15.906], [1.252, 3.127, 18.198], [1.252, 6.905, 18.198], [3.768, 5.01, 20.482], [3.769, 1.234, 20.493]]}, "structure_relaxed_in_r2scan": {"lattice_angstrom": [[5.035, 0.0, 0.0], [0.0, 7.553, 0.0], [1.254, -1.314, 36.24]], "species": ["Yb", "Yb", "Yb", "Yb", "F", "F", "F", "F", "F", "F", "C", "C", "C", "C", "C", "C", "C", "C", "C", "C", "C", "C", "C", "C", "C", "C", "C", "C", "C", "C", "C", "C", "C", "C", "C", "C", "C", "C", "C", "C", "C", "C", "C", "C", "C", "C", "C", "C", "C", "C", "C", "C", "C", "C", "C", "C", "C", "C", "C", "C", "C", "C", "C", "C", "C", "C", "C", "C", "C", "C", "C", "C", "C", "C", "C", "C", "C", "C", "C", "C", "C", "C", "C", "C", "C", "C", "C", "C", "C", "C", "C", "C", "C", "C", "C", "C", "C", "C", "C", "C", "C", "C", "C", "C", "C", "C", "C", "C", "C", "C", "C", "C", "C", "C", "C", "C", "C", "C", "C", "C", "C", "C", "C", "C", "C", "C", "C", "C", "C", "C", "F", "F", "F", "F", "F", "F", "Yb", "Yb", "Yb", "Yb", "Yb", "Yb", "Yb", "Yb", "Yb", "Yb"], "cartesian_positions_angstrom": [[5.036, 0.661, -14.708], [0.0, 4.446, -14.709], [2.521, 6.325, -12.743], [2.52, 2.55, -12.814], [1.264, 1.262, -10.109], [3.775, 1.265, -10.104], [3.779, 3.774, -10.104], [1.263, 3.764, -10.1], [3.776, 6.294, -10.124], [1.261, 6.306, -10.122], [1.717, 1.259, -8.819], [3.323, 1.258, -8.814], [1.718, 3.773, -8.811], [3.325, 3.777, -8.814], [3.322, 6.297, -8.817], [1.718, 6.297, -8.815], [1.337, 2.514, -8.023], [3.699, 2.517, -8.024], [1.34, 0.003, -8.022], [3.698, -0.0, -8.021], [3.7, 5.037, -8.025], [1.344, 5.036, -8.024], [5.037, -0.003, -7.213], [5.036, 2.522, -7.212], [5.039, 5.035, -7.217], [2.518, 2.518, -7.036], [2.518, 0.0, -7.033], [2.52, 5.032, -7.034], [0.002, 3.779, -6.284], [-0.0, 6.292, -6.286], [5.037, 1.26, -6.289], [2.519, 6.293, -6.182], [2.516, 1.26, -6.181], [2.518, 3.774, -6.178], [3.79, 6.296, -5.341], [1.246, 3.777, -5.339], [3.792, 3.776, -5.34], [1.246, 6.295, -5.343], [1.244, 1.258, -5.341], [3.791, 1.259, -5.345], [3.79, 5.036, -4.452], [1.245, 5.037, -4.452], [1.246, -0.001, -4.452], [1.247, 2.517, -4.451], [3.79, 0.003, -4.452], [3.789, 2.516, -4.452], [2.518, 0.0, -3.561], [2.518, 2.518, -3.561], [2.518, 5.036, -3.561], [0.0, 0.0, -3.561], [0.0, 2.518, -3.561], [0.0, 5.036, -3.561], [2.518, 1.259, -2.67], [2.518, 3.777, -2.67], [2.518, 6.294, -2.67], [0.0, 1.259, -2.67], [0.0, 3.777, -2.67], [5.036, 6.294, -2.67], [3.777, 6.294, -1.78], [3.777, 1.259, -1.78], [3.777, 3.777, -1.78], [1.259, 6.294, -1.78], [1.259, 1.259, -1.78], [1.259, 3.777, -1.78], [3.777, 7.553, -0.89], [3.777, 2.518, -0.89], [3.777, 5.036, -0.89], [1.259, 7.553, -0.89], [1.259, 2.518, -0.89], [1.259, 5.036, -0.89], [0.0, 5.036, 0.0], [0.0, 0.0, 0.0], [0.0, 2.518, 0.0], [2.518, 5.036, 0.0], [2.518, 0.0, 0.0], [2.518, 2.518, 0.0], [0.0, 6.294, 0.89], [0.0, 1.259, 0.89], [0.0, 3.777, 0.89], [2.518, 6.294, 0.89], [2.518, 1.259, 0.89], [2.518, 3.777, 0.89], [1.259, 3.777, 1.78], [1.259, 6.294, 1.78], [1.259, 1.259, 1.78], [3.777, 3.777, 1.78], [3.777, 6.294, 1.78], [3.777, 1.259, 1.78], [1.259, 5.036, 2.67], [1.259, 7.553, 2.67], [1.259, 2.518, 2.67], [3.777, 5.036, 2.67], [3.777, 7.553, 2.67], [3.777, 2.518, 2.67], [2.518, 2.518, 3.561], [2.518, 5.036, 3.561], [2.518, 0.0, 3.561], [5.036, 2.518, 3.561], [5.036, 5.036, 3.561], [5.036, 0.0, 3.561], [0.008, 3.776, 4.45], [0.008, 6.295, 4.449], [2.508, 1.259, 4.452], [2.507, 3.776, 4.45], [2.508, 6.295, 4.449], [0.01, 1.259, 4.452], [3.775, 6.294, 5.292], [3.776, 1.257, 5.295], [3.775, 3.776, 5.293], [1.259, 1.255, 5.396], [1.258, 3.781, 5.391], [1.258, 6.294, 5.388], [3.776, -0.002, 6.149], [3.773, 5.035, 6.147], [3.777, 2.517, 6.146], [1.255, 5.039, 6.322], [1.258, 2.52, 6.317], [1.258, 7.548, 6.324], [2.596, 7.557, 7.135], [2.595, 2.518, 7.13], [4.958, 2.517, 7.131], [2.594, 5.032, 7.134], [4.956, 7.56, 7.135], [4.952, 5.029, 7.137], [2.97, 1.263, 7.933], [4.584, 1.264, 7.938], [2.97, 3.773, 7.933], [4.584, 3.77, 7.939], [2.968, 6.294, 7.927], [4.583, 6.297, 7.926], [0.006, 1.267, 9.22], [2.512, 1.262, 9.214], [0.0, 3.768, 9.222], [0.008, 6.298, 9.204], [2.521, 3.777, 9.216], [2.507, 6.292, 9.206], [3.772, 5.017, 12.233], [3.772, 1.242, 12.24], [1.253, 6.904, 14.127], [1.253, 3.133, 14.127], [3.774, 1.241, 15.948], [3.774, 5.018, 15.95], [1.252, 3.13, 17.816], [1.252, 6.904, 17.816], [3.769, 5.016, 19.703], [3.769, 1.239, 19.686]]}}, {"contact_face": "(100)", "contact_strains_percent": [-3.2, -3.2], "area_angstrom2": 25.4, "formula": "C84F8Yb10", "electron_barrier_eV": 0.34, "hole_barrier_eV": 4.95, "interface_energy_J_per_m2": -3.59, "k_mesh": [6, 6, 1], "largest_force_eV_per_angstrom": 0.329, "relaxation_settled": true, "thickest_mixed_layer_angstrom": 0.0, "contact_atoms": 10, "contact_atoms_over_3.6_angstrom_from_the_semiconductors": 10, "structure_from_the_learned_potential": {"lattice_angstrom": [[5.035, 0.0, 0.0], [0.0, 5.035, 0.0], [-2.09, 1.254, 37.228]], "species": ["Yb", "Yb", "Yb", "Yb", "F", "F", "F", "F", "C", "C", "C", "C", "C", "C", "C", "C", "C", "C", "C", "C", "C", "C", "C", "C", "C", "C", "C", "C", "C", "C", "C", "C", "C", "C", "C", "C", "C", "C", "C", "C", "C", "C", "C", "C", "C", "C", "C", "C", "C", "C", "C", "C", "C", "C", "C", "C", "C", "C", "C", "C", "C", "C", "C", "C", "C", "C", "C", "C", "C", "C", "C", "C", "C", "C", "C", "C", "C", "C", "C", "C", "C", "C", "C", "C", "C", "C", "C", "C", "C", "C", "C", "C", "F", "F", "F", "F", "Yb", "Yb", "Yb", "Yb", "Yb", "Yb"], "cartesian_positions_angstrom": [[4.519, 5.029, -15.43], [2.001, 2.511, -15.43], [1.985, 5.044, -12.402], [4.503, 2.526, -12.376], [1.257, 3.775, -10.12], [3.774, 3.78, -10.117], [1.259, 1.271, -10.121], [3.772, 1.26, -10.116], [4.232, 3.779, -8.787], [0.806, 3.778, -8.788], [0.804, 1.26, -8.788], [4.23, 1.262, -8.787], [3.845, 2.521, -8.021], [1.189, 2.52, -8.023], [3.844, 5.039, -8.023], [1.19, 0.001, -8.025], [2.518, 2.517, -7.204], [2.518, 5.036, -7.202], [0.0, 2.519, -7.033], [5.035, -0.001, -7.035], [2.517, 1.26, -6.276], [2.518, 3.776, -6.278], [0.0, 3.777, -6.174], [5.035, 1.259, -6.176], [1.272, 1.256, -5.337], [1.274, 3.776, -5.336], [3.761, 1.258, -5.336], [3.764, 3.777, -5.337], [1.272, 2.515, -4.448], [1.272, -0.002, -4.448], [3.764, 5.035, -4.45], [3.763, 2.518, -4.451], [2.518, 2.518, -3.561], [2.518, 0.0, -3.561], [0.0, 2.518, -3.561], [0.0, 0.0, -3.561], [2.518, 3.777, -2.67], [2.518, 1.259, -2.67], [0.0, 3.777, -2.67], [0.0, 1.259, -2.67], [3.777, 1.259, -1.78], [3.777, 3.777, -1.78], [1.259, 1.259, -1.78], [1.259, 3.777, -1.78], [3.777, 2.518, -0.89], [3.777, 5.036, -0.89], [1.259, 2.518, -0.89], [1.259, 5.036, -0.89], [0.0, 0.0, 0.0], [0.0, 2.518, 0.0], [2.518, 0.0, 0.0], [2.518, 2.518, 0.0], [0.0, 1.259, 0.89], [0.0, 3.777, 0.89], [2.518, 1.259, 0.89], [2.518, 3.777, 0.89], [1.259, 3.777, 1.78], [1.259, 1.259, 1.78], [3.777, 3.777, 1.78], [3.777, 1.259, 1.78], [1.259, 0.0, 2.67], [1.259, 2.518, 2.67], [3.777, 0.0, 2.67], [3.777, 2.518, 2.67], [2.518, 2.518, 3.561], [2.518, 0.0, 3.561], [5.036, 2.518, 3.561], [5.036, 0.0, 3.561], [-0.001, 3.79, 4.449], [-0.0, 1.245, 4.45], [2.516, 1.246, 4.448], [2.516, 3.79, 4.45], [1.258, 3.789, 5.337], [3.775, 3.792, 5.337], [3.775, 1.244, 5.335], [1.259, 1.244, 5.336], [3.775, 2.518, 6.176], [1.257, 2.516, 6.173], [3.774, 0.001, 6.279], [1.254, 5.035, 6.277], [2.516, 2.518, 7.033], [5.035, 2.518, 7.033], [2.515, -0.0, 7.204], [5.033, 0.001, 7.205], [-0.003, 3.706, 8.021], [-0.001, 1.331, 8.022], [2.515, 1.331, 8.023], [2.514, 3.706, 8.025], [1.255, 3.324, 8.79], [3.778, 1.713, 8.786], [3.775, 3.32, 8.79], [1.257, 1.715, 8.793], [3.775, 1.246, 10.109], [1.254, 3.792, 10.11], [3.783, 3.776, 10.116], [1.266, 1.264, 10.122], [2.429, 3.801, 12.452], [4.947, 1.283, 12.454], [2.435, 1.261, 15.513], [4.953, 3.779, 15.513], [2.431, 3.768, 18.657], [4.949, 1.25, 18.657]]}, "structure_relaxed_in_r2scan": {"lattice_angstrom": [[5.035, 0.0, 0.0], [0.0, 5.035, 0.0], [-2.067, 1.278, 36.578]], "species": ["Yb", "Yb", "Yb", "Yb", "F", "F", "F", "F", "C", "C", "C", "C", "C", "C", "C", "C", "C", "C", "C", "C", "C", "C", "C", "C", "C", "C", "C", "C", "C", "C", "C", "C", "C", "C", "C", "C", "C", "C", "C", "C", "C", "C", "C", "C", "C", "C", "C", "C", "C", "C", "C", "C", "C", "C", "C", "C", "C", "C", "C", "C", "C", "C", "C", "C", "C", "C", "C", "C", "C", "C", "C", "C", "C", "C", "C", "C", "C", "C", "C", "C", "C", "C", "C", "C", "C", "C", "C", "C", "C", "C", "C", "C", "F", "F", "F", "F", "Yb", "Yb", "Yb", "Yb", "Yb", "Yb"], "cartesian_positions_angstrom": [[4.505, 5.029, -15.501], [1.987, 2.512, -15.501], [1.989, 5.03, -12.897], [4.506, 2.511, -12.82], [1.269, 3.764, -10.107], [3.758, 3.784, -10.113], [1.272, 1.282, -10.107], [3.767, 1.262, -10.107], [4.239, 3.779, -8.817], [0.801, 3.779, -8.81], [0.803, 1.267, -8.811], [4.244, 1.262, -8.813], [3.866, 2.521, -8.022], [1.181, 2.523, -8.02], [3.854, 5.038, -8.028], [1.173, 0.006, -8.022], [2.522, 2.519, -7.214], [2.516, 5.038, -7.212], [0.005, 2.52, -7.032], [5.03, 0.004, -7.036], [2.518, 1.262, -6.281], [2.522, 3.778, -6.283], [-0.004, 3.781, -6.181], [5.033, 1.261, -6.18], [1.268, 1.26, -5.34], [1.27, 3.779, -5.341], [3.765, 1.26, -5.336], [3.765, 3.776, -5.334], [1.273, 2.519, -4.452], [1.273, 0.002, -4.45], [3.763, 5.036, -4.45], [3.763, 2.517, -4.447], [2.518, 2.518, -3.561], [2.518, 0.0, -3.561], [0.0, 2.518, -3.561], [0.0, 0.0, -3.561], [2.518, 3.777, -2.67], [2.518, 1.259, -2.67], [0.0, 3.777, -2.67], [0.0, 1.259, -2.67], [3.777, 1.259, -1.78], [3.777, 3.777, -1.78], [1.259, 1.259, -1.78], [1.259, 3.777, -1.78], [3.777, 2.518, -0.89], [3.777, 5.036, -0.89], [1.259, 2.518, -0.89], [1.259, 5.036, -0.89], [0.0, 0.0, 0.0], [0.0, 2.518, 0.0], [2.518, 0.0, 0.0], [2.518, 2.518, 0.0], [0.0, 1.259, 0.89], [0.0, 3.777, 0.89], [2.518, 1.259, 0.89], [2.518, 3.777, 0.89], [1.259, 3.777, 1.78], [1.259, 1.259, 1.78], [3.777, 3.777, 1.78], [3.777, 1.259, 1.78], [1.259, 0.0, 2.67], [1.259, 2.518, 2.67], [3.777, 0.0, 2.67], [3.777, 2.518, 2.67], [2.518, 2.518, 3.561], [2.518, 0.0, 3.561], [5.036, 2.518, 3.561], [5.036, 0.0, 3.561], [-0.004, 3.79, 4.454], [0.002, 1.246, 4.447], [2.519, 1.245, 4.455], [2.514, 3.79, 4.449], [1.258, 3.793, 5.341], [3.77, 3.789, 5.34], [3.782, 1.246, 5.339], [1.257, 1.245, 5.34], [3.779, 2.517, 6.178], [1.259, 2.518, 6.179], [3.776, 0.001, 6.285], [1.256, 5.037, 6.288], [2.52, 2.51, 7.029], [5.036, 2.526, 7.033], [2.516, -0.0, 7.212], [5.034, 0.002, 7.214], [0.002, 3.701, 8.019], [-0.006, 1.345, 8.014], [2.514, 1.337, 8.019], [2.516, 3.69, 8.012], [1.259, 3.317, 8.806], [3.772, 1.722, 8.807], [3.778, 3.319, 8.803], [1.254, 1.719, 8.805], [3.777, 1.252, 10.097], [1.253, 3.775, 10.099], [3.78, 3.783, 10.093], [1.254, 1.254, 10.096], [2.432, 3.787, 12.997], [4.949, 1.27, 12.994], [2.434, 1.27, 15.638], [4.952, 3.788, 15.639], [2.436, 3.788, 18.352], [4.954, 1.271, 18.361]]}}], "notes_on_the_results": {"notes": ["Yb's 4f shell is in the valence; the metal's lattice, and so the strain energy that the interface energy rests on, depends on how that shell is treated", "a thin film of so reactive a metal may not keep the strain whose energy is taken out of the interface energy, and that strain energy is worth under 0.01 J/m², or under 1% of the interface energy", "at electron barriers under 0.36 eV the Fermi level is inside r²SCAN's own conduction band, whose electrons may hold the barrier up", "the learned potential has this contact's own cell up to 9% from r²SCAN's, so its choice of cells is less sure"]}, "run_times": ["structure search with the learned potential PET-MAD, 2 runs (102 to 146 atoms): 1,182 to 1,229 s each on 16 vCPUs (AMD EPYC, Intel Xeon).", "r²SCAN relaxation in our DFT code, 2 runs (102 to 146 atoms): 912 to 1,419 s each on 16 vCPUs (AMD EPYC, Intel Xeon).", "r²SCAN single point in our DFT code, 2 runs (102 to 146 atoms): 271 to 1,592 s each on 16 vCPUs (Intel Xeon).", "r²SCAN relaxation of the bulk contact, strained and unstrained, in our DFT code, 2 runs (1 atoms): 23 to 38 s each on 4 vCPUs (AMD EPYC)."]}